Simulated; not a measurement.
{"material": "amorphous SiO₂/largely crystalline HfO₂ with an oxide layer of 50% Ge and 50% Sr, at 3.6×10¹⁴ cations/cm²", "family": "thinner and thicker dipole layers between amorphous silica and largely crystalline hafnia", "design": {"dopant": "Sr", "codopant": "Ge", "share": 50, "cations": 4}, "added_cations_1e14_per_cm2": {"Ge": 1.81, "Sr": 1.81}, "method": "Learned potentials made this structure. NEP89 quenched the two films, and PET-MAD relaxed them, and then, with every mass set to 25 u, melted the middle of the stack at 5000 K, held it at 3200 K for 4.5 ps, cooled it to 1400 K in 9 ps and then to 100 K, and relaxed it. r²SCAN at 500 eV (PAW, Γ point, dipole correction) then relaxed it for up to 12 steps, towards 0.12 eV/Å. Atoms tagged 0 stayed where the potentials put them, and those tagged 2 moved as one body. The undoped stacks' and crystalline oxides' values were calculated beforehand in the DFT code, with the same PAW files. A threshold shift is the vacuum step of a blank, which is the same stack with a layer of HfO₂, less this stack's. The blank's layer has as many cations as this one. What HSE06 adds to the blank is taken from a blank with eight. No cell was tested for whether bonds still join the silica to the hafnia.", "check_against_measurements": "At this dose the method failed its check. With La, Al and Y, mean shifts from the blank were 0.165 V off, where predicting no shift gives 0.166, though the three came out in the measured order. From the stack with no layer, which wasn't the check's zero, they were 0.05 V off. The measured values were interpolated or scaled from other doses, and the other elements and quantities are unchecked at this one. No measured shift was compared for Ge. Measured with Sr alone, in other stacks: the most negative of five caps of unknown dose (Kirsch et al., Applied Physics Letters, 2008), whose shifts were 0.25 to 0.6 V in size (Sivasubramani et al., VLSI Symposium 2007).", "limits": "There is no silicon channel, gate metal or fixed charge, and the layer was put at the interface by hand. The potentials have no explicit long-range electrostatics. PET-MAD's energies favour large dipoles more than r²SCAN's do, so it probably exaggerates differences between layers. The slab's free faces can set its gap. The melt's height is fixed by an assumed volume for each oxide, which the added thickness mostly repeats.", "note": "This is one small glass. Its step scatters from glass to glass by 0.6 to 1.2 V, depending on the layer, so only the mean of many is a prediction. A state's shares are as the DFT code divides it among the atoms, and another division would give other shares.", "zero_of_the_shifts": "The blank only adds HfO₂ to HfO₂, which should shift nothing, yet its vacuum step lies 0.21 ± 0.05 V from that of the stack with no layer, for an unknown cause. So the zero of these shifts is unsure by about that much, and those from the blank were mostly more negative than the measured ones.", "threshold_shift_of_all_cells_V": {"mean": -0.44, "standard_error": 0.072, "cells": 128, "mean_from_the_stack_with_no_layer": -0.226}, "r2SCAN": {"vacuum_step_hafnia_less_silica_eV": -1.323, "slab_gap_eV": 4.05, "highest_filled_state_shares": {"Si": 0.04, "O": 0.94, "Hf": 0.0, "Sr": 0.03, "Ge": 0.0}, "lowest_empty_state_shares": {"Si": 0.01, "O": 0.43, "Hf": 0.55, "Sr": 0.0, "Ge": 0.01}, "threshold_shift_V": 0.657, "largest_force_left_eV_per_angstrom": 0.119, "dopants": {"Ge": {"effective_coordination_number": 3.95, "oxygen_bond_angstrom": 1.745, "share_of_its_oxygens_on_Si": 0.62, "share_of_its_oxygens_on_Hf": 0.38}, "Sr": {"effective_coordination_number": 5.16, "oxygen_bond_angstrom": 2.511, "share_of_its_oxygens_on_Si": 0.64, "share_of_its_oxygens_on_Hf": 0.45}}, "Si_O_Si_bridges": 40, "oxygens_on_one_Si": 16, "O_O_bonds": 0}, "structure_from_the_learned_potentials": {"cell_angstrom": [10.5, 10.5, 28.0], "elements": "Si O Si O O O O O O Si O O Si O O O Si O O O Si O O O Si O O O O O Si O Si Si Si Si Si Si O O O O O Si Si O O O Si O O Si O Si Si O O Si O Si O O O O Si O O O O O Si O O O O Hf O O O O Hf O O Hf O Hf Hf O O O O O Hf O Hf O Hf O Hf Hf Hf O Hf O Hf O Hf O Hf O O Hf O O Hf O Hf O O O O O O Hf Hf Hf Hf O O O O Hf O O O O O O O O O Hf O O O O Sr O O O Ge Ge Sr O", "tags": "1101011001111011100000001111101011110001110010010010100110011011100100011222211212221212111121121112121222112221121122111211122112222222111122121111111111", "positions_angstrom": [[6.816, 7.388, 12.422], [8.02, 1.989, 10.454], [9.562, 9.841, 6.757], [10.185, 8.827, 12.619], [8.583, 8.67, 6.149], [10.233, 4.582, 14.661], [1.298, 2.958, 10.07], [3.155, 3.699, 8.312], [9.185, 4.072, 6.052], [2.638, 6.688, 11.113], [3.494, 0.057, 10.236], [1.136, 9.408, 10.288], [7.712, 8.284, 9.91], [2.905, 9.26, 8.045], [3.32, 8.009, 10.433], [5.765, 3.362, 10.211], [2.661, 9.287, 9.668], [1.441, 1.63, 7.748], [7.373, 2.01, 6.232], [2.531, 6.176, 7.762], [7.741, 3.559, 6.683], [5.068, 5.57, 8.042], [2.299, 7.861, 5.822], [6.284, 1.317, 8.503], [1.163, 2.566, 11.625], [8.249, 7.128, 13.095], [9.297, 8.255, 10.213], [4.274, 1.84, 14.801], [7.984, 0.368, 12.455], [8.574, 0.166, 7.774], [6.662, 10.247, 11.746], [7.752, 3.458, 8.339], [0.82, 8.13, 17.854], [6.872, 2.583, 9.414], [10.109, 5.935, 15.544], [8.617, 1.871, 11.961], [7.122, 0.737, 7.247], [2.515, 6.272, 6.144], [0.587, 4.054, 7.768], [10.264, 1.759, 11.867], [7.979, 2.868, 13.008], [3.233, 5.493, 10.181], [2.121, 0.061, 5.844], [1.067, 1.28, 6.179], [9.315, 8.12, 13.849], [4.037, 5.784, 5.668], [10.129, 0.573, 5.845], [1.018, 6.971, 11.118], [3.575, 5.255, 8.596], [0.416, 9.106, 7.269], [8.688, 6.201, 16.342], [7.108, 8.424, 6.848], [6.304, 8.933, 12.694], [5.492, 5.781, 6.482], [1.964, 9.177, 6.719], [6.994, 9.703, 10.287], [5.406, 0.772, 12.048], [1.657, 3.068, 8.484], [7.347, 8.009, 8.408], [1.04, 3.672, 14.331], [6.98, 7.165, 10.834], [6.373, 9.893, 6.689], [3.037, 6.396, 12.65], [0.917, 2.083, 14.851], [0.152, 8.37, 11.101], [0.985, 2.749, 5.47], [1.237, 5.369, 5.596], [5.735, 6.344, 12.954], [6.233, 7.219, 6.216], [6.572, 4.59, 6.155], [0.334, 4.105, 6.167], [9.873, 8.58, 17.252], [8.397, 8.874, 14.978], [2.506, 8.168, 20.71], [0.743, 3.234, 22.525], [4.255, 7.054, 20.996], [6.0, 5.648, 20.511], [9.507, 1.277, 16.958], [3.826, 4.55, 17.755], [7.759, 0.428, 22.462], [6.029, 0.168, 18.347], [4.251, 3.238, 22.523], [0.749, 0.426, 22.467], [4.248, 1.803, 20.998], [7.631, 4.315, 18.705], [0.755, 7.051, 21.003], [9.406, 5.39, 18.339], [7.747, 3.237, 22.521], [7.744, 1.529, 18.935], [9.403, 3.779, 17.018], [7.802, 9.528, 18.389], [1.197, 3.787, 12.715], [9.497, 4.387, 22.098], [2.944, 10.0, 16.391], [5.848, 5.357, 18.296], [2.493, 0.391, 20.513], [4.309, 8.103, 17.038], [2.567, 1.852, 12.116], [7.686, 2.761, 17.364], [2.497, 4.386, 22.098], [9.606, 10.471, 18.435], [5.999, 2.919, 20.703], [2.278, 5.649, 18.35], [4.247, 5.678, 22.464], [0.745, 1.801, 20.996], [4.261, 8.486, 22.525], [7.74, 8.006, 16.963], [4.224, 6.774, 18.814], [6.0, 4.388, 22.092], [7.754, 8.487, 22.523], [6.005, 8.171, 20.701], [2.772, 0.436, 18.334], [0.79, 1.49, 18.819], [9.498, 5.647, 20.517], [4.098, 3.485, 16.0], [4.282, 9.53, 18.537], [9.508, 9.639, 22.094], [9.508, 8.169, 20.709], [4.565, 4.687, 14.462], [2.201, 4.162, 15.362], [5.995, 6.784, 16.942], [0.76, 8.484, 22.53], [4.019, 7.507, 15.11], [2.634, 0.791, 14.944], [0.594, 2.659, 17.19], [7.75, 1.803, 20.992], [6.008, 9.636, 22.093], [7.9, 6.847, 18.761], [1.079, 9.562, 18.588], [6.002, 0.394, 20.511], [7.746, 5.68, 22.47], [7.755, 7.054, 20.997], [4.251, 0.428, 22.466], [2.496, 2.915, 20.713], [9.503, 0.394, 20.506], [2.491, 5.643, 20.515], [0.893, 4.183, 18.582], [3.156, 10.126, 13.353], [4.38, 1.542, 18.879], [0.567, 5.895, 16.836], [0.749, 5.676, 22.475], [2.506, 9.637, 22.098], [6.022, 3.882, 16.797], [9.497, 2.921, 20.704], [6.016, 9.235, 16.644], [6.416, 1.311, 16.75], [5.874, 3.758, 12.453], [2.573, 1.997, 16.892], [10.426, 7.196, 14.586], [2.269, 7.578, 17.338], [3.626, 0.472, 11.912], [4.229, 6.316, 13.922], [6.576, 0.161, 14.721], [0.539, 6.928, 18.964]]}, "structure_after_r2SCAN": {"cell_angstrom": [10.5, 10.5, 28.0], "elements": "Si O Si O O O O O O Si O O Si O O O Si O O O Si O O O Si O O O O O Si O Si Si Si Si Si Si O O O O O Si Si O O O Si O O Si O Si Si O O Si O Si O O O O Si O O O O O Si O O O O Hf O O O O Hf O O Hf O Hf Hf O O O O O Hf O Hf O Hf O Hf Hf Hf O Hf O Hf O Hf O Hf O O Hf O O Hf O Hf O O O O O O Hf Hf Hf Hf O O O O Hf O O O O O O O O O Hf O O O O Sr O O O Ge Ge Sr O", "tags": "1101011001111011100000001111101011110001110010010010100110011011100100011222211212221212111121121112121222112221121122111211122112222222111122121111111111", "positions_angstrom": [[7.014, 7.418, 12.389], [8.036, 2.128, 10.497], [9.562, 9.841, 6.757], [10.242, 8.958, 12.422], [8.583, 8.67, 6.149], [10.562, 4.801, 14.492], [1.348, 2.968, 10.069], [3.155, 3.699, 8.312], [9.185, 4.072, 6.052], [2.74, 6.758, 11.096], [3.668, 0.101, 10.148], [1.275, 9.516, 10.257], [7.877, 8.308, 9.848], [2.905, 9.26, 8.045], [3.442, 8.066, 10.418], [5.72, 3.364, 10.18], [2.784, 9.34, 9.65], [1.441, 1.63, 7.748], [7.373, 2.01, 6.232], [2.531, 6.176, 7.762], [7.741, 3.559, 6.683], [5.068, 5.57, 8.042], [2.299, 7.861, 5.822], [6.284, 1.317, 8.503], [1.288, 2.636, 11.635], [8.416, 7.187, 13.134], [9.479, 8.3, 9.999], [4.578, 2.048, 14.566], [8.176, 0.377, 12.344], [8.574, 0.166, 7.774], [6.835, 10.26, 11.671], [7.752, 3.458, 8.339], [1.202, 8.335, 17.622], [6.858, 2.602, 9.413], [10.424, 6.161, 15.37], [8.671, 1.949, 11.984], [7.122, 0.737, 7.247], [2.515, 6.272, 6.144], [0.587, 4.054, 7.768], [10.318, 2.001, 11.947], [7.931, 2.767, 13.137], [3.278, 5.531, 10.178], [2.121, 0.061, 5.844], [1.067, 1.28, 6.179], [9.508, 8.263, 13.718], [4.037, 5.784, 5.668], [10.129, 0.573, 5.845], [1.126, 7.048, 11.063], [3.575, 5.255, 8.596], [0.416, 9.106, 7.269], [9.008, 6.419, 16.165], [7.108, 8.424, 6.848], [6.486, 8.963, 12.629], [5.492, 5.781, 6.482], [1.964, 9.177, 6.719], [7.173, 9.73, 10.218], [5.593, 0.809, 11.93], [1.657, 3.068, 8.484], [7.347, 8.009, 8.408], [1.353, 3.841, 14.262], [7.25, 7.182, 10.818], [6.373, 9.893, 6.689], [3.163, 6.519, 12.635], [1.234, 2.242, 14.728], [0.271, 8.442, 10.965], [0.985, 2.749, 5.47], [1.237, 5.369, 5.596], [5.906, 6.36, 12.838], [6.233, 7.219, 6.216], [6.572, 4.59, 6.155], [0.334, 4.105, 6.167], [10.257, 8.82, 17.045], [8.677, 9.091, 14.842], [2.921, 8.416, 20.519], [1.158, 3.483, 22.334], [4.67, 7.302, 20.806], [6.416, 5.896, 20.32], [9.918, 1.52, 16.785], [4.207, 4.746, 17.646], [8.174, 0.676, 22.271], [6.43, 0.424, 18.165], [4.666, 3.487, 22.332], [1.165, 0.674, 22.277], [4.664, 2.052, 20.807], [8.021, 4.57, 18.505], [1.17, 7.3, 20.812], [9.794, 5.648, 18.163], [8.162, 3.486, 22.33], [8.133, 1.797, 18.736], [9.819, 4.027, 16.855], [8.211, 9.798, 18.197], [1.561, 3.902, 12.647], [9.913, 4.635, 21.907], [3.396, 10.193, 16.23], [6.235, 5.606, 18.112], [2.909, 0.639, 20.322], [4.703, 8.354, 16.874], [2.619, 1.767, 12.082], [8.082, 3.029, 17.172], [2.912, 4.634, 21.907], [10.028, 10.711, 18.244], [6.414, 3.167, 20.512], [2.676, 5.892, 18.172], [4.663, 5.926, 22.273], [1.16, 2.049, 20.805], [4.676, 8.735, 22.334], [8.108, 8.267, 16.788], [4.622, 7.006, 18.628], [6.415, 4.636, 21.901], [8.17, 8.735, 22.332], [6.421, 8.419, 20.51], [3.18, 0.631, 18.178], [1.205, 1.729, 18.643], [9.913, 5.895, 20.326], [4.465, 3.597, 15.966], [4.691, 9.758, 18.406], [9.923, 9.888, 21.903], [9.924, 8.417, 20.519], [4.669, 4.833, 14.422], [2.397, 4.274, 15.456], [6.386, 7.036, 16.77], [1.175, 8.732, 22.339], [4.376, 7.705, 14.97], [2.969, 0.958, 14.793], [1.012, 2.915, 17.018], [8.166, 2.051, 20.801], [6.423, 9.884, 21.902], [8.307, 7.106, 18.59], [1.482, 9.777, 18.357], [6.418, 0.643, 20.32], [8.161, 5.928, 22.279], [8.17, 7.302, 20.806], [4.667, 0.676, 22.276], [2.911, 3.163, 20.522], [9.919, 0.642, 20.316], [2.906, 5.891, 20.324], [1.292, 4.452, 18.394], [3.462, 10.164, 13.298], [4.781, 1.792, 18.674], [0.897, 6.224, 16.654], [1.164, 5.924, 22.284], [2.922, 9.885, 21.908], [6.384, 4.137, 16.622], [9.912, 3.17, 20.514], [6.389, 9.508, 16.488], [6.756, 1.604, 16.574], [5.841, 3.708, 12.442], [2.979, 2.144, 16.72], [10.708, 7.409, 14.385], [2.672, 7.802, 17.151], [3.814, 0.494, 11.822], [4.432, 6.458, 13.834], [6.893, 0.465, 14.562], [0.94, 7.183, 18.784]]}, "run_times": ["melt and quench of 2 cells with the learned potential PET-MAD, 64 runs (154 atoms): 1,842 to 5,367 s each on 4 vCPUs (AMD EPYC, Intel Xeon).", "r²SCAN relaxation, 128 runs (154 atoms): 109 to 813 s each on 16 vCPUs (AMD EPYC, Intel Xeon).", "HSE06 single point, 4 runs (154 atoms): 447 to 645 s each on 16 vCPUs (AMD EPYC)."]}